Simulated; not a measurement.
{"formula": "Sr2CaWN4", "space_group": "Pmn2_1", "property": "effective masses", "method": {"name": "r²SCAN without spin–orbit coupling or phonons, as the bare bands' conductivity masses, averaged over each edge's carriers at 300 K", "program": "The DFT code and BoltzTraP2 26.3.1", "known_error": "In our tests against HSE06 with spin–orbit coupling, r²SCAN's mean masses were 8% off for the electrons of 12 semiconductors and 13% off for the holes of nine, which were mostly too light."}, "notes": ["A carrier's mass is the harmonic mean over directions.", "The distance to the next band is the least at one k-point, among the states within 0.1 eV of the edge.", "Coordinates of k are in the reciprocal axes of the conventional cell.", "The remaining notes are on the crystal's structure and ground state.", "The gap in r²SCAN is typically 20 to 30% too narrow, by our tests."], "structure": {"cell": {"a": 7.669, "b": 6.862, "c": 5.637}, "sites": [["Sr", "4b", 0.2443, 0.1762, 0], ["Ca", "2a", 0, 0.3563, 0.4923], ["W", "2a", 0, 0.6703, 0.9682], ["N", "2a", 0, 0.4103, 0.0739], ["N", "2a", 0, 0.6605, 0.6416], ["N", "4b", 0.2099, 0.8042, 0.044]], "relaxed_in": "r²SCAN", "starting_structure": "a calculated one from the Alexandria database"}, "values": {"electron_mass_mₑ": 1.4, "electron_masses_by_direction_mₑ": {"along c": 0.87, "along a": 1.4, "along b": 3.9}, "electron_density_of_states_mass_mₑ": 2.1, "effective_density_of_conduction_states_at_300_K_per_cm3": 7.6e+19, "conduction_bottom_at": "near k = (0, 0.1, 0)", "distance_to_the_next_conduction_band_eV": 0.16, "hole_mass_mₑ": 1.8, "hole_masses_by_direction_mₑ": {"along b": 1.1, "along c": 2.2, "along a": 3.3}, "hole_density_of_states_mass_mₑ": 1.9, "effective_density_of_valence_states_at_300_K_per_cm3": 6.4e+19, "valence_top_at": "zone-boundary point k = (0, 0.5, 0)", "distance_to_the_next_valence_band_eV": 0.12}, "ground_state": {"method": "r²SCAN", "program": "dft", "energy_above_hull_meV_per_atom": 55, "magnetic_order": "none"}, "run_times": {"this_property": ["r²SCAN single point with band energies, 2 runs (16 atoms, 36 k-points): 12 s (bands at 1 k-point) and 33 s (bands at 42 k-points) on 4 vCPUs (AMD EPYC).", "r²SCAN single point with band energies, 4 runs (16 atoms, 36 k-points): from 23 s (bands at 320 k-points) to 34 s (bands at 197 k-points) on 16 vCPUs (AMD EPYC), summing to 1.9 min.", "BoltzTraP2, band interpolation and Boltzmann transport (16 atoms, 7 bands, 453 irreducible k-points): 5 s on 4 vCPUs (Intel Xeon).", "Together these used 33 vCPU-minutes."]}}